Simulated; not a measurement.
{"formula": "BaCa2Al9", "space_group": "R-3m", "property": "plasma frequency and Fermi velocity", "method": {"name": "r²SCAN", "program": "The DFT code and BoltzTraP2 26.3.1", "known_error": "In our tests on 28 metals, its plasma frequencies missed the measured ones by 13% in the median and were mostly too high, most of all in the magnets Fe and FeSn, at 1.7 and 2.6 times the measured."}, "notes": ["BoltzTraP2 interpolated the bands from 663 irreducible k-points. The sums over the Fermi surface are at 300 K, without spin–orbit coupling. The plasma frequency is Drude's, unscreened. All electrons are taken to have one mean free path λ, which isn't calculated. Correlations that make electrons heavier are left out."], "values": {"plasma_frequency_eV": 3.95, "rms_fermi_velocity_1e5_m_per_s": 5.2, "resistivity_times_mean_free_path_1e-16_ohm_m2": 17.9, "lowest_plasma_frequency_eV": 3.86, "highest_plasma_frequency_eV": 4.12, "resistivity_times_mean_free_path_along_best_axis_1e-16_ohm_m2": 16.5, "resistivity_times_mean_free_path_along_worst_axis_1e-16_ohm_m2": 18.7}, "structure": {"cell": {"a": 5.769, "c": 26.679}, "sites": [["Ba", "3a", 0, 0, 0], ["Ca", "6c", 0, 0, 0.1422], ["Al", "3b", 0, 0, 0.5], ["Al", "6c", 0, 0, 0.3358], ["Al", "18h", 0.1629, 0.8371, 0.2498]], "relaxed_in": "r²SCAN", "starting_structure": "a calculated one from the Alexandria database"}, "ground_state": {"method": "r²SCAN", "program": "dft", "energy_above_hull_meV_per_atom": 41, "magnetic_order": "none"}, "notes_on_the_results": {"notes": ["The plasma frequency is 3.86 eV in the ab plane and 4.12 along c, with a root mean square of 3.95. On their own k-mesh, these sums have 0.47 states per eV and atom at the Fermi level.", "The resistivity times λ is 18.7 × 10⁻¹⁶ Ω m² in the ab plane and 16.5 along c, with a harmonic mean of 17.9."]}, "run_times": {"this_property": ["r²SCAN single point with band energies (12 atoms, 196 k-points, bands at 40 k-points): 13 s on 4 vCPUs (AMD EPYC).", "r²SCAN single point with band energies, 6 runs (12 atoms, 196 k-points): from 9 s (bands at 98 k-points) to 15 s (bands at 663 k-points) on 16 vCPUs (AMD EPYC), summing to 76 s.", "BoltzTraP2, band interpolation and Boltzmann transport, 4 runs (12 atoms, 7 bands): from 3 s (40 irreducible k-points) to 7 s (663 irreducible k-points) on 4 vCPUs (AMD EPYC), summing to 21 s.", "Together these used 23 vCPU-minutes."]}}